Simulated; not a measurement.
{"formula": "Hf2ON2", "space_group": "P1", "property": "Bader charges", "method": {"name": "r²SCAN, with Bader's analysis of the density", "program": "our DFT code", "known_error": "In our tests on over 100 crystals, our DFT code's and VASP's mean charges of an element differed by 0.01 e in the median, and by about 0.3 e at most, in perchlorates, where our DFT code's match a calculation with all the electrons."}, "notes": ["Sites are numbered by element in the order of the structure's list, and are given only where an element's atoms differ by 0.05 e or more.", "A Bader charge is not an oxidation state: in a salt it's usually smaller, and in an alloy it also counts how the atoms share the space.", "Our own script averages the atoms' charges, and gives any maximum of the density on a bond between two like atoms of a non-metal or metalloid to those atoms.", "The values leave out spin–orbit coupling.", "The remaining notes are on the crystal's structure and ground state.", "The gap in r²SCAN is typically 20 to 30% too narrow, by our tests."], "values": {"mean_charges_e": {"Hf": 2.51, "O": -1.42, "N": -1.8}, "charges_of_unlike_sites_e": {"Hf1": 2.51, "Hf2": 2.52, "Hf3": 2.48, "Hf4": 2.52, "Hf5": 2.51, "Hf6": 2.54, "Hf7": 2.5, "Hf8": 2.49, "Hf9": 2.49, "Hf10": 2.55, "Hf11": 2.56, "Hf12": 2.55, "Hf13": 2.51, "Hf14": 2.48, "Hf15": 2.48, "Hf16": 2.49}, "mean_basin_volumes_Å3": {"Hf": 10.7, "O": 13.1, "N": 14.5}}, "structure": {"cell": {"a": 8.683, "b": 8.696, "c": 8.703, "alpha": 109.38, "beta": 109.34, "gamma": 109.37}, "sites": [["Hf", "1a", 0, 0, 0], ["Hf", "1a", 0.0035, 0.5029, 0.5039], ["Hf", "1a", 0.0386, 0.246, 0.7152], ["Hf", "1a", 0.21, 0.4502, 0.1687], ["Hf", "1a", 0.2332, 0.207, 0.4562], ["Hf", "1a", 0.2642, 0.7167, 0.9691], ["Hf", "1a", 0.2879, 0.9674, 0.7485], ["Hf", "1a", 0.475, 0.1904, 0.22], ["Hf", "1a", 0.4995, 0.4261, 0.9334], ["Hf", "1a", 0.505, 0.9328, 0.4344], ["Hf", "1a", 0.5365, 0.7575, 0.7179], ["Hf", "1a", 0.7178, 0.4742, 0.6843], ["Hf", "1a", 0.7452, 0.2197, 0.9574], ["Hf", "1a", 0.7624, 0.717, 0.4681], ["Hf", "1a", 0.7809, 0.9653, 0.2592], ["Hf", "1a", 0.9566, 0.686, 0.2146], ["O", "1a", 0.1987, 0.9378, 0.9507], ["O", "1a", 0.2172, 0.7242, 0.2087], ["O", "1a", 0.4714, 0.6713, 0.4339], ["O", "1a", 0.4772, 0.4851, 0.6981], ["O", "1a", 0.4902, 0.1814, 0.4843], ["O", "1a", 0.736, 0.9758, 0.001], ["O", "1a", 0.9803, 0.4848, 0.7438], ["O", "1a", 0.9907, 0.4447, 0.2402], ["N", "1a", 0.0108, 0.252, 0.454], ["N", "1a", 0.0243, 0.7604, 0.4989], ["N", "1a", 0.0244, 0.9423, 0.2254], ["N", "1a", 0.2388, 0.1707, 0.6915], ["N", "1a", 0.2699, 0.2654, 0.2423], ["N", "1a", 0.2894, 0.7023, 0.7342], ["N", "1a", 0.2945, 0.4906, 0.9791], ["N", "1a", 0.5153, 0.9892, 0.6949], ["N", "1a", 0.5183, 0.9548, 0.1928], ["N", "1a", 0.5222, 0.2261, 0.0124], ["N", "1a", 0.702, 0.6805, 0.1949], ["N", "1a", 0.7207, 0.4415, 0.4269], ["N", "1a", 0.7636, 0.4537, 0.9298], ["N", "1a", 0.7805, 0.9877, 0.5145], ["N", "1a", 0.7932, 0.7495, 0.7421], ["N", "1a", 0.9756, 0.2032, 0.9241]], "relaxed_in": "r²SCAN", "starting_structure": "a calculated one from the Materials Project"}, "ground_state": {"method": "r²SCAN", "program": "our DFT code", "energy_above_hull_meV_per_atom": 0, "magnetic_order": "none"}, "run_times": {"this_property": ["Our DFT code, r²SCAN single point with Bader charges (40 atoms, 96 k-points): 1.9 min on 16 vCPUs (Intel Xeon)."]}}